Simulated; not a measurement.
{"formula": "SmBiNi2O6", "space_group": "R3", "property": "refractive index and optical absorption", "method": {"name": "r²SCAN+U by independent particles, moved to HSE06's gap, without excitons, local fields, phonons or spin–orbit coupling", "program": "our DFT code", "known_error": "We have no test on magnets or with 4f electrons held in the core, and in our tests on 54 other crystals with direct gaps over 1.2 eV, it missed the refractive index measured below the gap by 3% on average."}, "notes": ["In a magnet one shift for all transitions is crude, and those within an ion's own shell, which colour many such crystals, are missing. If p, d or f levels of Bi form a band edge, spin–orbit coupling mixes them, which can brighten a weak or forbidden transition, though not one that parity forbids, and can shrink the spread between polarisations. The 4f electrons of Sm are held in the core, so every transition from or to them is missing, and the real crystal can absorb light below these onsets.", "The onsets share the error of HSE06's gap. In our tests on 44 magnetic insulators of 3d metals, HSE06 missed the measured gap, mostly an edge of absorption, by 0.7 eV on average, and was usually too wide.", "The remaining notes are on the crystal's structure and ground state.", "Sm is calculated as trivalent, with its 4f electrons held in the core, so their moment and levels are left out. Its PAW file is pslibrary's, regenerated with an added f projector that was set by agreement with VASP.", "Sm's empty 4f level may really lie below the conduction band, and narrow the gap.", "In our tests on oxides of divalent Mn or Ni, the gap in r²SCAN with a U was mostly too narrow, by up to 1.8 eV.", "The ground state's values with spin–orbit coupling are our DFT code's without it, plus the changes that VASP finds in r²SCAN+U, since our DFT code can't add it with our PAW files that hold 4f electrons in the core.", "r²SCAN+U can choose the wrong magnetic order, or give one to a crystal that really has none."], "values": {"refractive_index_at_long_wavelengths": 2.27, "electronic_permittivity": 5.14, "refractive_index_at_589_nm": 2.45, "refractive_index_at_589_nm_by_polarisation": {"across c": 2.51, "along c": 2.33}, "birefringence_at_long_wavelengths": 0.124, "birefringence_at_589_nm": 0.175, "abbe_number": null, "onset_of_direct_absorption_at_1_per_μm_eV": 2.37, "onset_above_band_gap_eV": 0.37, "onset_of_direct_absorption_at_10_per_μm_eV": 2.87, "direct_absorption_at_589_nm_per_μm": 0, "efficiency_of_an_ideal_solar_cell_0.5_μm_thick_by_direct_absorption_percent": 13.0}, "structure": {"cell": {"a": 5.418, "c": 14.286}, "sites": [["Sm", "3a", 0, 0, 0], ["Bi", "3a", 0, 0, 0.4833], ["Ni", "3a", 0, 0, 0.2778], ["Ni", "3a", 0, 0, 0.7819], ["O", "9b", 0.0145, 0.3678, 0.5401], ["O", "9b", 0.0231, 0.6123, 0.0452]], "relaxed_in": "r²SCAN+U (U = 2.4 eV on Ni)", "starting_structure": "a calculated one from the Alexandria database"}, "ground_state": {"method": "r²SCAN+U", "program": "our DFT code", "energy_above_hull_meV_per_atom": 41, "magnetic_order_without_4f_moments": "ferrimagnetic"}, "notes_on_the_results": {"notes": ["Every transition is moved up by 0.88 eV, which makes the least direct gap 2.19 eV, as in HSE06. The band gap in HSE06 is 2.01 eV, and without phonons nothing is absorbed between the two.", "The transition across r²SCAN+U's least direct gap, at Γ, is weak: its Kane energy 2|p|²/m is 0.14 eV, as a mean over polarisations (0.21 across c and 0.00 along c). That is summed over the 2 transitions within about 0.03 eV of the lowest. The first transition at that point whose mean Kane energy is 1 eV or more lies 0.76 eV higher.", "Some polarisation reaches 1 per μm at 2.35 eV, and at 2.46 eV all of them do, a spread of 0.11 eV. By axis, it is first reached at 2.35 eV across c and 2.46 eV along c.", "Up to 9 eV, the mean ε₂, smoothed by 0.1 eV, has 5 peaks, of which the lowest in energy and the most prominent are 3.1 at 3.6 eV, 4.2 at 5.2 eV, 3.2 at 7.0 eV and 4.6 at 8.1 eV.", "The mean index rises by 0.2252 from 656 to 486 nm, for an Abbe number of 6.5, which doesn't count, since the crystal absorbs at or near those wavelengths.", "Sunlight (AM1.5G) offers 14.4 mA/cm² above the band gap of 2.01 eV, of which a film 500 nm thick on a mirror, with no reflection at its front, absorbs 8.3 by direct transitions. With only the radiative loss of a perfect absorber with that gap, a film's efficiency would be 13.0%.", "The remaining notes are on the crystal's structure and ground state.", "Its opposed Ni moments are equal, as in an antiferromagnet, and it counts as ferrimagnetic only because no symmetry relates their sites."]}, "run_times": {"this_property": ["Our DFT code, HSE06 single point (10 atoms, 4×4×4 k-mesh, spin-polarised): 59 s on 16 vCPUs (Intel Xeon).", "Our DFT code, r²SCAN+U single point with independent-particle optics (10 atoms, 7×7×7 k-mesh, 92 bands, k·p interpolation between the k-points, spin-polarised): 3.5 min on 4 vCPUs (Intel Xeon).", "Our DFT code, r²SCAN+U single point with independent-particle optics (10 atoms, 7×7×7 k-mesh, 1 k-point for the optics, 29 empty bands, spin-polarised): 40 s on 16 vCPUs (Intel Xeon).", "Together these used 40 vCPU-minutes."]}}